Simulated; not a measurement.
{"pair": "S–Sn", "atomic_numbers": [16, 50], "series": ["Short-range repulsion between S and another atom", "Short-range repulsion between Sn and another atom"], "about": "The energy of two neutral atoms as they're pushed together, over that of the separate atoms in the same method. It sets how an ion scatters and slows in plasma etching, sputtering and implantation. Each value is that of the lowest electronic state found with the nuclei at rest. A real collision can be too fast to stay in that state, and can eject electrons, and in a solid the neighbours change the last few eV.", "method": "All-electron calculations in PySCF, spin-unrestricted, with scalar relativity (spin-free X2C), Gaussian nuclei, density fitting and no spin–orbit coupling. The basis is Dyall's uncontracted all-electron triple-zeta one, to which we added even-tempered diffuse functions, and d and f functions in its gaps. It has no counterpoise correction. Of the functionals, r²SCAN is the main one, and only ωB97M-V has a term for dispersion.", "search": "At each distance r²SCAN searched the spins and the numbers of filled σ, π, δ and φ orbitals, in the like double-zeta basis, with real orbitals and the symmetry C2v. It moved one electron at a time, tried the neighbouring distances' configurations and orbitals, and tried opposite spins on the two atoms. The other methods ranked up to twelve of its configurations within 2 eV of its lowest, in that basis. Its own lowest few and each of theirs were then run in the triple-zeta basis, where each method gives its lowest. They all start from r²SCAN's orbitals, so they can miss a state that it puts higher or lacks, as where Hartree–Fock would part the two spins further, or slide into another of the same symmetry. No solution's stability was tested, so one may be a saddle point, and too high. For each free atom, up to eight within 2 eV were run in every method. A d-block atom was also run from every high-spin filling of its s and d orbitals, and of their hybrids. Under about 100 eV, Hartree–Fock then made a like search of its own for the pair, and gives the lower of its two results. MP2 and CCSD(T) weren't run on that search's states.", "correlated_methods": "CCSD(T) is unrestricted MP2 in the triple-zeta basis, plus the difference between CCSD(T) and MP2 in the double-zeta one, without its highest empty orbitals. For the pair it's the lowest over the configurations that are lowest in r²SCAN, ωB97M-V or MP2. A run with an amplitude over 0.6 has broken down, and isn't counted, for the pair or for an atom. CCSD(T) also needs the same Hartree–Fock determinant in both bases. So under 100 eV it isn't given where a jump in the difference between their MP2 correlation energies suggests otherwise, as at about 0.2% of points. MP2 and CCSD(T) correlate the outer 36 of the 66 electrons, and are given only at distances where a gap still lies between those and the rest. In MP2 tests of four heavy pairs that freeze shallow shells, that raised the repulsion by up to 4% at 20 to 110 eV, and by up to 16% at a few eV.", "formulas": "ZBL, Kr–C and Molière aren't calculations of this pair. They're the general screened Coulomb formulas that simulators of sputtering and implantation use, with the last two on Firsov's screening length, as in SDTrimSP's manual (Mutzke et al., report IPP 2019-02).", "numerical_checks": "A sample of 89 pairs was searched again, about twice as widely. Atoms with open d shells are the hardest to search, and there is one such atom in 39 of those pairs, and two in 14. Of the sample's 1845 distances, the second search was over 0.05 eV lower at 5 (at worst by 0.08 eV, for Mg–La at 2.2 Å, or 4% of its energy of 2.11 eV), and the first at 4 (at worst by 0.12 eV, for Br–Zr at 2 Å, or 7.1% of its energy of -1.67 eV). At 24 test geometries of 12 pairs, a much finer grid, exact integrals on the same density, and dropping fewer nearly dependent functions each moved r²SCAN's repulsion by at most 0.004 eV, and at most 0.7%.", "lab_check": "This sort of pair hasn't been checked against measurements, which we have only for pairs of noble gases. Pairs of noble gases missed our check against 26 curves of 14 pairs, which were fitted to the scattering of fast beams between 1954 and 1974, and mostly come from one review (Leonas, Sov. Phys. Usp. 15, 266 (1973)). At the middles of those curves, from 0.4 to 78 eV, r²SCAN's closest approach is off by a mean 5.4% (the mark was 5%, the signed mean is +3.7% and the worst 13%), CCSD(T)'s by 5.4% and the ZBL formula's by 9.7%. In its changes between pairs, of a mean 0.61 Å, r²SCAN is off by 21% (the mark was a third), with the right sign in 219 of the 222 over 0.1 Å.", "free_atoms_in_r²SCAN": {"S": {"spin": 2, "highest_filled_level_eV": -6.39}, "Sn": {"spin": 2, "highest_filled_level_eV": -4.41}}, "energies_eV": [{"distance_Å": 0.25, "r²SCAN": 8461.9, "LDA": 8440.4, "PBE0": 8458.3, "ωB97M-V": 8462.9, "Hartree–Fock": 8477.3, "MP2": 8465.8, "CCSD(T)": 8467.9, "ZBL": 8519.6, "Kr–C": 8343.9, "Molière": 8334.6}, {"distance_Å": 0.3, "r²SCAN": 5649.0, "LDA": 5629.9, "PBE0": 5646.3, "ωB97M-V": 5650.2, "Hartree–Fock": 5665.3, "MP2": 5653.6, "CCSD(T)": 5655.7, "ZBL": 5537.2, "Kr–C": 5457.6, "Molière": 5640.2}, {"distance_Å": 0.35, "r²SCAN": 3888.3, "LDA": 3872.1, "PBE0": 3885.8, "ωB97M-V": 3889.0, "Hartree–Fock": 3901.8, "MP2": 3891.1, "CCSD(T)": 3892.7, "ZBL": 3755.5, "Kr–C": 3716.9, "Molière": 3994.8}, {"distance_Å": 0.4, "r²SCAN": 2727.6, "LDA": 2714.6, "PBE0": 2725.9, "ωB97M-V": 2728.5, "Hartree–Fock": 2738.5, "MP2": 2728.5, "CCSD(T)": 2730.5, "ZBL": 2633.4, "Kr–C": 2610.7, "Molière": 2921.8}, {"distance_Å": 0.45, "r²SCAN": 1971.9, "LDA": 1960.3, "PBE0": 1970.4, "ωB97M-V": 1972.7, "Hartree–Fock": 1981.5, "MP2": 1972.7, "CCSD(T)": 1974.1, "ZBL": 1896.6, "Kr–C": 1879.6, "Molière": 2187.2}, {"distance_Å": 0.5, "r²SCAN": 1465.3, "LDA": 1455.2, "PBE0": 1464.2, "ωB97M-V": 1466.3, "Hartree–Fock": 1474.0, "MP2": 1466.2, "CCSD(T)": 1467.4, "ZBL": 1396.4, "Kr–C": 1381.2, "Molière": 1665.6}, {"distance_Å": 0.6, "r²SCAN": 865.4, "LDA": 857.0, "PBE0": 864.3, "ωB97M-V": 865.5, "Hartree–Fock": 872.9, "MP2": 865.1, "CCSD(T)": 866.4, "ZBL": 797.0, "Kr–C": 783.8, "Molière": 1001.7}, {"distance_Å": 0.7, "r²SCAN": 519.8, "LDA": 513.1, "PBE0": 518.9, "ωB97M-V": 519.9, "Hartree–Fock": 526.1, "MP2": 519.1, "CCSD(T)": 520.3, "ZBL": 479.3, "Kr–C": 468.3, "Molière": 622.7}, {"distance_Å": 0.8, "r²SCAN": 312.7, "LDA": 307.6, "PBE0": 312.1, "ωB97M-V": 312.7, "Hartree–Fock": 317.4, "MP2": 311.7, "CCSD(T)": 312.7, "ZBL": 299.6, "Kr–C": 290.9, "Molière": 395.9}, {"distance_Å": 0.9, "r²SCAN": 194.1, "LDA": 190.1, "PBE0": 193.8, "ωB97M-V": 194.1, "Hartree–Fock": 198.1, "MP2": 193.1, "CCSD(T)": 194.0, "ZBL": 193.0, "Kr–C": 186.1, "Molière": 255.9}, {"distance_Å": 1.0, "r²SCAN": 124.8, "LDA": 121.5, "PBE0": 124.6, "ωB97M-V": 124.8, "Hartree–Fock": 128.4, "MP2": 123.8, "CCSD(T)": 124.7, "ZBL": 127.4, "Kr–C": 121.8, "Molière": 167.6}, {"distance_Å": 1.1, "r²SCAN": 82.07, "LDA": 79.28, "PBE0": 81.99, "ωB97M-V": 82.11, "Hartree–Fock": 85.55, "MP2": 81.28, "CCSD(T)": 82.05, "ZBL": 85.82, "Kr–C": 81.1, "Molière": 110.8}, {"distance_Å": 1.2, "r²SCAN": 54.18, "LDA": 51.71, "PBE0": 54.12, "ωB97M-V": 54.18, "Hartree–Fock": 57.52, "MP2": 53.51, "CCSD(T)": 54.23, "ZBL": 58.9, "Kr–C": 54.73, "Molière": 73.9}, {"distance_Å": 1.3, "r²SCAN": 35.08, "LDA": 32.86, "PBE0": 35.03, "ωB97M-V": 35.04, "Hartree–Fock": 38.27, "MP2": 34.49, "CCSD(T)": 35.17, "ZBL": 41.09, "Kr–C": 37.32, "Molière": 49.63}, {"distance_Å": 1.4, "r²SCAN": 21.68, "LDA": 19.69, "PBE0": 21.64, "ωB97M-V": 21.61, "Hartree–Fock": 24.69, "MP2": 21.17, "CCSD(T)": 21.79, "ZBL": 29.11, "Kr–C": 25.67, "Molière": 33.53}, {"distance_Å": 1.5, "r²SCAN": 12.26, "LDA": 10.49, "PBE0": 12.25, "ωB97M-V": 12.19, "Hartree–Fock": 15.09, "MP2": 11.84, "CCSD(T)": 12.39, "ZBL": 20.91, "Kr–C": 17.77, "Molière": 22.77}, {"distance_Å": 1.6, "r²SCAN": 5.745, "LDA": 4.16, "PBE0": 5.752, "ωB97M-V": 5.682, "Hartree–Fock": 8.414, "MP2": 5.409, "CCSD(T)": 5.892, "ZBL": 15.21, "Kr–C": 12.38, "Molière": 15.53}, {"distance_Å": 1.8, "r²SCAN": -1.552, "LDA": -2.857, "PBE0": -1.496, "ωB97M-V": -1.576, "Hartree–Fock": 0.92, "MP2": -1.731, "CCSD(T)": -1.369, "ZBL": 8.328, "Kr–C": 6.084, "Molière": 7.307}, {"distance_Å": 2.0, "r²SCAN": -4.413, "LDA": -5.565, "PBE0": -4.313, "ωB97M-V": -4.368, "Hartree–Fock": -1.975, "MP2": -4.477, "CCSD(T)": -4.205, "ZBL": 4.742, "Kr–C": 3.032, "Molière": 3.481}], "closest_approach": {"about": "The turning point of a head-on collision with that energy in the centre-of-mass frame, by interpolating each method's energies.", "values": [{"energy_eV": 1, "distance_Å": {"r²SCAN": 1.708, "LDA": 1.669, "PBE0": 1.709, "ωB97M-V": 1.706, "Hartree–Fock": 1.796, "MP2": 1.701, "CCSD(T)": 1.713, "ZBL": 2.614, "Kr–C": 2.325, "Molière": 2.342}, "formulas'_errors_in_%_of_r²SCAN's_distance": {"ZBL": 53.0, "Kr–C": 36.1, "Molière": 37.2}, "of_the_methods_but_Hartree–Fock": {"spread_in_%_of_r²SCAN's_distance": 2.5, "against_ZBL": "all stop the atoms closer together"}}, {"energy_eV": 3, "distance_Å": {"r²SCAN": 1.657, "LDA": 1.624, "PBE0": 1.657, "ωB97M-V": 1.655, "Hartree–Fock": 1.724, "MP2": 1.65, "CCSD(T)": 1.66, "ZBL": 2.172, "Kr–C": 2.003, "Molière": 2.04}, "formulas'_errors_in_%_of_r²SCAN's_distance": {"ZBL": 31.1, "Kr–C": 20.9, "Molière": 23.2}, "of_the_methods_but_Hartree–Fock": {"spread_in_%_of_r²SCAN's_distance": 2.2, "against_ZBL": "all stop the atoms closer together"}}, {"energy_eV": 10, "distance_Å": {"r²SCAN": 1.531, "LDA": 1.507, "PBE0": 1.53, "ωB97M-V": 1.53, "Hartree–Fock": 1.573, "MP2": 1.525, "CCSD(T)": 1.533, "ZBL": 1.738, "Kr–C": 1.66, "Molière": 1.716}, "formulas'_errors_in_%_of_r²SCAN's_distance": {"ZBL": 13.5, "Kr–C": 8.4, "Molière": 12.1}, "of_the_methods_but_Hartree–Fock": {"spread_in_%_of_r²SCAN's_distance": 1.7, "against_ZBL": "all stop the atoms closer together"}}, {"energy_eV": 30, "distance_Å": {"r²SCAN": 1.334, "LDA": 1.319, "PBE0": 1.334, "ωB97M-V": 1.334, "Hartree–Fock": 1.357, "MP2": 1.33, "CCSD(T)": 1.335, "ZBL": 1.391, "Kr–C": 1.358, "Molière": 1.429}, "formulas'_errors_in_%_of_r²SCAN's_distance": {"ZBL": 4.3, "Kr–C": 1.8, "Molière": 7.1}, "of_the_methods_but_Hartree–Fock": {"spread_in_%_of_r²SCAN's_distance": 1.2, "against_ZBL": "all stop the atoms closer together"}}, {"energy_eV": 100, "distance_Å": {"r²SCAN": 1.052, "LDA": 1.045, "PBE0": 1.052, "ωB97M-V": 1.053, "Hartree–Fock": 1.061, "MP2": 1.05, "CCSD(T)": 1.052, "ZBL": 1.061, "Kr–C": 1.048, "Molière": 1.125}, "formulas'_errors_in_%_of_r²SCAN's_distance": {"ZBL": 0.8, "Kr–C": -0.4, "Molière": 6.9}, "of_the_methods_but_Hartree–Fock": {"spread_in_%_of_r²SCAN's_distance": 0.7, "against_ZBL": "all stop the atoms closer together"}}, {"energy_eV": 300, "distance_Å": {"r²SCAN": 0.808, "LDA": 0.805, "PBE0": 0.808, "ωB97M-V": 0.808, "Hartree–Fock": 0.812, "MP2": 0.808, "CCSD(T)": 0.808, "ZBL": 0.8, "Kr–C": 0.793, "Molière": 0.863}, "formulas'_errors_in_%_of_r²SCAN's_distance": {"ZBL": -1.1, "Kr–C": -1.9, "Molière": 6.8}, "of_the_methods_but_Hartree–Fock": {"spread_in_%_of_r²SCAN's_distance": 0.4, "against_ZBL": "all stop the atoms farther apart"}}, {"energy_eV": 1000, "distance_Å": {"r²SCAN": 0.572, "LDA": 0.57, "PBE0": 0.572, "ωB97M-V": 0.572, "Hartree–Fock": 0.573, "MP2": 0.572, "CCSD(T)": 0.572, "ZBL": 0.558, "Kr–C": 0.556, "Molière": 0.6}, "formulas'_errors_in_%_of_r²SCAN's_distance": {"ZBL": -2.4, "Kr–C": -2.8, "Molière": 5.0}, "of_the_methods_but_Hartree–Fock": {"spread_in_%_of_r²SCAN's_distance": 0.3, "against_ZBL": "all stop the atoms farther apart"}}, {"energy_eV": 3000, "distance_Å": {"r²SCAN": 0.3862, "LDA": 0.3855, "PBE0": 0.3861, "ωB97M-V": 0.3862, "Hartree–Fock": 0.3867, "MP2": 0.3862, "CCSD(T)": 0.3863, "ZBL": 0.3812, "Kr–C": 0.3799, "Molière": 0.3956}, "formulas'_errors_in_%_of_r²SCAN's_distance": {"ZBL": -1.3, "Kr–C": -1.6, "Molière": 2.4}, "of_the_methods_but_Hartree–Fock": {"spread_in_%_of_r²SCAN's_distance": 0.2, "against_ZBL": "all stop the atoms farther apart"}}]}, "momentum_transfer_cross_section": {"about": "The classical scattering integral of 1 − cos θ over the impact area, at that energy in the centre-of-mass frame, by our own quadrature. A calculated curve counts only where it's positive, so the pair's attraction is left out. The nuclear stopping is the energy that the moving atom loses to one at rest, integrated over the impact area, and so is that area times half its loss in a head-on collision. It's for the elements' mean masses, and leaves out electronic stopping.", "values": [{"energy_eV": 100, "area_Å²": {"r²SCAN": 4.14, "LDA": 4.07, "PBE0": 4.13, "ωB97M-V": 4.14, "Hartree–Fock": 4.22, "MP2": 4.12, "CCSD(T)": 4.14, "ZBL": 4.17, "Kr–C": 4.06, "Molière": 4.61}, "formulas'_errors_in_%_of_r²SCAN's_area": {"ZBL": 0.9, "Kr–C": -1.8, "Molière": 11.6}, "nuclear_stopping": {"S on Sn": {"energy_in_the_laboratory_eV": 127, "eV_Å²": {"r²SCAN": 176.0, "ZBL": 177.0}}, "Sn on S": {"energy_in_the_laboratory_eV": 470, "eV_Å²": {"r²SCAN": 651.0, "ZBL": 657.0}}}}, {"energy_eV": 300, "area_Å²": {"r²SCAN": 2.48, "LDA": 2.46, "PBE0": 2.48, "ωB97M-V": 2.49, "Hartree–Fock": 2.51, "MP2": 2.48, "CCSD(T)": 2.48, "ZBL": 2.44, "Kr–C": 2.41, "Molière": 2.83}, "formulas'_errors_in_%_of_r²SCAN's_area": {"ZBL": -1.6, "Kr–C": -3.2, "Molière": 13.7}, "nuclear_stopping": {"S on Sn": {"energy_in_the_laboratory_eV": 381, "eV_Å²": {"r²SCAN": 317.0, "ZBL": 312.0}}, "Sn on S": {"energy_in_the_laboratory_eV": 1411, "eV_Å²": {"r²SCAN": 1170.0, "ZBL": 1150.0}}}}, {"energy_eV": 1000, "area_Å²": {"r²SCAN": 1.31, "LDA": 1.3, "PBE0": 1.31, "ωB97M-V": 1.31, "Hartree–Fock": 1.32, "MP2": 1.31, "CCSD(T)": 1.31, "ZBL": 1.24, "Kr–C": 1.23, "Molière": 1.46}, "formulas'_errors_in_%_of_r²SCAN's_area": {"ZBL": -5.0, "Kr–C": -6.0, "Molière": 11.2}, "nuclear_stopping": {"S on Sn": {"energy_in_the_laboratory_eV": 1270, "eV_Å²": {"r²SCAN": 557.0, "ZBL": 529.0}}, "Sn on S": {"energy_in_the_laboratory_eV": 4703, "eV_Å²": {"r²SCAN": 2060.0, "ZBL": 1960.0}}}}, {"energy_eV": 3000, "area_Å²": {"r²SCAN": 0.631, "LDA": 0.628, "PBE0": 0.63, "ωB97M-V": 0.631, "Hartree–Fock": 0.633, "MP2": 0.631, "CCSD(T)": 0.631, "ZBL": 0.609, "Kr–C": 0.605, "Molière": 0.684}, "formulas'_errors_in_%_of_r²SCAN's_area": {"ZBL": -3.5, "Kr–C": -4.1, "Molière": 8.4}, "nuclear_stopping": {"S on Sn": {"energy_in_the_laboratory_eV": 3810, "eV_Å²": {"r²SCAN": 805.0, "ZBL": 777.0}}, "Sn on S": {"energy_in_the_laboratory_eV": 14108, "eV_Å²": {"r²SCAN": 2980.0, "ZBL": 2880.0}}}}]}, "electronic_states": {"about": "In r²SCAN. The screening is the energy as a share of the bare nuclei's repulsion. The spin is the excess of electrons with one spin over those with the other, or 2S. Where S² is well over S(S + 1), the determinant mixes several spin states, and its spin needn't be the true ground state's. Other methods' spins are given where their lowest configuration's differs. A dipole is positive if the second atom's end is. The next configuration's energy is over the lowest's, and is given only where one that was run lies within 1 eV. It has to differ in its numbers of σ, π, δ or φ electrons, or of doubly filled orbitals.", "values": [{"distance_Å": 0.25, "screening": 0.184, "electrons": "26 σ, 28 π, 12 δ", "spin": 0, "S²": 0.0, "highest_filled_level_eV": -7.13, "dipole_D": -0.35, "starts_tried": 4}, {"distance_Å": 0.3, "screening": 0.147, "electrons": "26 σ, 28 π, 12 δ", "spin": 0, "S²": 0.0, "highest_filled_level_eV": -7.62, "dipole_D": -1.9, "starts_tried": 7}, {"distance_Å": 0.35, "screening": 0.118, "electrons": "26 σ, 28 π, 12 δ", "spin": 0, "S²": 0.0, "highest_filled_level_eV": -3.99, "dipole_D": -2.38, "starts_tried": 17}, {"distance_Å": 0.4, "screening": 0.0947, "electrons": "28 σ, 28 π, 10 δ", "spin": 2, "S²": 2.04, "highest_filled_level_eV": -1.41, "dipole_D": -2.67, "spin_in_other_methods": {"Hartree–Fock": 4}, "next_configuration_eV": 0.92, "starts_tried": 23}, {"distance_Å": 0.45, "screening": 0.077, "electrons": "28 σ, 29 π, 9 δ", "spin": 2, "S²": 2.01, "highest_filled_level_eV": -1.98, "dipole_D": -2.61, "next_configuration_eV": 0.84, "starts_tried": 23}, {"distance_Å": 0.5, "screening": 0.0636, "electrons": "28 σ, 29 π, 9 δ", "spin": 2, "S²": 2.01, "highest_filled_level_eV": -1.76, "dipole_D": -1.99, "next_configuration_eV": 0.47, "starts_tried": 18}, {"distance_Å": 0.6, "screening": 0.0451, "electrons": "30 σ, 28 π, 8 δ", "spin": 0, "S²": 0.0, "highest_filled_level_eV": -2.94, "dipole_D": -1.05, "next_configuration_eV": 0.23, "starts_tried": 15}, {"distance_Å": 0.7, "screening": 0.0316, "electrons": "30 σ, 28 π, 8 δ", "spin": 0, "S²": 0.0, "highest_filled_level_eV": -3.33, "dipole_D": 3.04, "starts_tried": 10}, {"distance_Å": 0.8, "screening": 0.0217, "electrons": "30 σ, 28 π, 8 δ", "spin": 0, "S²": 0.0, "highest_filled_level_eV": -3.27, "dipole_D": 3.03, "starts_tried": 8}, {"distance_Å": 0.9, "screening": 0.0152, "electrons": "30 σ, 28 π, 8 δ", "spin": 0, "S²": 0.0, "highest_filled_level_eV": -3.51, "dipole_D": 2.03, "starts_tried": 8}, {"distance_Å": 1.0, "screening": 0.0108, "electrons": "30 σ, 28 π, 8 δ", "spin": 0, "S²": 0.0, "highest_filled_level_eV": -3.76, "dipole_D": 1.16, "starts_tried": 8}, {"distance_Å": 1.1, "screening": 0.00784, "electrons": "30 σ, 28 π, 8 δ", "spin": 0, "S²": 0.0, "highest_filled_level_eV": -4.01, "dipole_D": 0.49, "starts_tried": 7}, {"distance_Å": 1.2, "screening": 0.00564, "electrons": "30 σ, 28 π, 8 δ", "spin": 0, "S²": 0.0, "highest_filled_level_eV": -4.28, "dipole_D": 0.04, "starts_tried": 10}, {"distance_Å": 1.3, "screening": 0.00396, "electrons": "30 σ, 28 π, 8 δ", "spin": 0, "S²": 0.0, "highest_filled_level_eV": -4.61, "dipole_D": -0.2, "starts_tried": 10}, {"distance_Å": 1.4, "screening": 0.00263, "electrons": "30 σ, 28 π, 8 δ", "spin": 0, "S²": 0.0, "highest_filled_level_eV": -4.96, "dipole_D": -0.22, "starts_tried": 10}, {"distance_Å": 1.5, "screening": 0.0016, "electrons": "30 σ, 28 π, 8 δ", "spin": 0, "S²": 0.0, "highest_filled_level_eV": -5.31, "dipole_D": -0.04, "starts_tried": 10}, {"distance_Å": 1.6, "screening": 0.000798, "electrons": "30 σ, 28 π, 8 δ", "spin": 0, "S²": 0.0, "highest_filled_level_eV": -5.63, "dipole_D": 0.28, "starts_tried": 10}, {"distance_Å": 1.8, "screening": -0.000242, "electrons": "30 σ, 28 π, 8 δ", "spin": 0, "S²": 0.0, "highest_filled_level_eV": -6.17, "dipole_D": 1.16, "starts_tried": 9}, {"distance_Å": 2.0, "screening": -0.000766, "electrons": "30 σ, 28 π, 8 δ", "spin": 0, "S²": 0.0, "highest_filled_level_eV": -6.52, "dipole_D": 2.15, "starts_tried": 9}]}, "convergence_with_the_basis": [{"distance_Å": 0.4, "r²SCAN_eV": {"double_zeta": 2750.5, "triple_zeta": 2727.6, "quadruple_zeta": 2723.4}, "triple_over_quadruple_in_%": 0.2}, {"distance_Å": 0.8, "r²SCAN_eV": {"double_zeta": 316.5, "triple_zeta": 312.7, "quadruple_zeta": 312.1}, "triple_over_quadruple_in_%": 0.2}, {"distance_Å": 1.3, "r²SCAN_eV": {"double_zeta": 35.71, "triple_zeta": 35.08, "quadruple_zeta": 34.98}, "triple_over_quadruple_in_%": 0.3}, {"distance_Å": 1.6, "r²SCAN_eV": {"double_zeta": 5.915, "triple_zeta": 5.745, "quadruple_zeta": 5.713}, "triple_over_quadruple_in_%": 0.6}], "against_VASP": {"about": "How close VASP's PAW files can come. These are other runs than those above: r²SCAN without spin and with Fermi smearing of 0.3 eV, for the pair and its atoms, so that both codes treat spin and occupations alike. The values are free energies. VASP had its PBE-made files, a cubic box of 11 Å and the stated cutoff. Its error is against PySCF with all electrons, and includes those of its frozen cores, its overlapping spheres, its cutoff and its box, and that of PySCF's basis. The box's reached 3.5% in tests with Cs, at 3 eV. VASP's error is given as a percentage only where the all-electron repulsion is over 3 eV. A null is a run that didn't converge or finish, as VASP's may not where its spheres overlap far.", "values": [{"distance_Å": 0.9, "all_electrons_eV": 193.7, "VASP_eV": {"S and Sn at 400 eV": 161.4, "S and Sn_d at 400 eV": 181.9, "S_h and Sn_sv_GW at 900 eV": 160.9}, "error_in_%": {"S and Sn at 400 eV": -16.7, "S and Sn_d at 400 eV": -6.1, "S_h and Sn_sv_GW at 900 eV": -16.9}}, {"distance_Å": 1.0, "all_electrons_eV": 124.4, "VASP_eV": {"S and Sn at 400 eV": 121.3, "S and Sn_d at 400 eV": 126.4, "S_h and Sn_sv_GW at 900 eV": 113.2}, "error_in_%": {"S and Sn at 400 eV": -2.5, "S and Sn_d at 400 eV": 1.6, "S_h and Sn_sv_GW at 900 eV": -9.0}}, {"distance_Å": 1.1, "all_electrons_eV": 81.74, "VASP_eV": {"S and Sn at 400 eV": 89.09, "S and Sn_d at 400 eV": 87.71, "S_h and Sn_sv_GW at 900 eV": 79.16}, "error_in_%": {"S and Sn at 400 eV": 9.0, "S and Sn_d at 400 eV": 7.3, "S_h and Sn_sv_GW at 900 eV": -3.2}}, {"distance_Å": 1.2, "all_electrons_eV": 53.86, "VASP_eV": {"S and Sn at 400 eV": 63.41, "S and Sn_d at 400 eV": 59.48, "S_h and Sn_sv_GW at 900 eV": 53.68}, "error_in_%": {"S and Sn at 400 eV": 17.7, "S and Sn_d at 400 eV": 10.5, "S_h and Sn_sv_GW at 900 eV": -0.3}}, {"distance_Å": 1.3, "all_electrons_eV": 34.76, "VASP_eV": {"S and Sn at 400 eV": 42.91, "S and Sn_d at 400 eV": 38.17, "S_h and Sn_sv_GW at 900 eV": 34.81}, "error_in_%": {"S and Sn at 400 eV": 23.5, "S and Sn_d at 400 eV": 9.8, "S_h and Sn_sv_GW at 900 eV": 0.1}}, {"distance_Å": 1.4, "all_electrons_eV": 21.36, "VASP_eV": {"S and Sn at 400 eV": 26.98, "S and Sn_d at 400 eV": 22.72, "S_h and Sn_sv_GW at 900 eV": 21.27}, "error_in_%": {"S and Sn at 400 eV": 26.3, "S and Sn_d at 400 eV": 6.4, "S_h and Sn_sv_GW at 900 eV": -0.4}}, {"distance_Å": 1.5, "all_electrons_eV": 11.94, "VASP_eV": {"S and Sn at 400 eV": 15.24, "S and Sn_d at 400 eV": 12.21, "S_h and Sn_sv_GW at 900 eV": 11.81}, "error_in_%": {"S and Sn at 400 eV": 27.6, "S and Sn_d at 400 eV": 2.2, "S_h and Sn_sv_GW at 900 eV": -1.1}}, {"distance_Å": 1.6, "all_electrons_eV": 5.426, "VASP_eV": {"S and Sn at 400 eV": 7.098, "S and Sn_d at 400 eV": 5.31, "S_h and Sn_sv_GW at 900 eV": 5.307}, "error_in_%": {"S and Sn at 400 eV": 30.8, "S and Sn_d at 400 eV": -2.1, "S_h and Sn_sv_GW at 900 eV": -2.2}}, {"distance_Å": 1.8, "all_electrons_eV": -1.869, "VASP_eV": {"S and Sn at 400 eV": -1.583, "S and Sn_d at 400 eV": -1.997, "S_h and Sn_sv_GW at 900 eV": -1.934}}, {"distance_Å": 2.0, "all_electrons_eV": -4.731, "VASP_eV": {"S and Sn at 400 eV": -4.708, "S and Sn_d at 400 eV": -4.774, "S_h and Sn_sv_GW at 900 eV": -4.761}}, {"distance_Å": 2.2, "all_electrons_eV": -5.432, "VASP_eV": {"S and Sn at 400 eV": -5.444, "S and Sn_d at 400 eV": -5.448, "S_h and Sn_sv_GW at 900 eV": -5.446}}]}, "run_times": ["a free atom's levels in PySCF, in r²SCAN and then Hartree–Fock, to choose its frozen core, 2 runs (1 atoms): 3 to 9 s each on 16 vCPUs (AMD EPYC).", "all-electron runs of a free atom in PySCF: a search of its configurations in r²SCAN, and then LDA, PBE0, ωB97M-V, Hartree–Fock, MP2 and CCSD(T), 2 runs (1 atoms): 11 to 44 s each on 16 vCPUs (AMD EPYC).", "all-electron runs of the pair at each distance in PySCF: a search of its configurations in r²SCAN, and then LDA, PBE0, ωB97M-V, Hartree–Fock, MP2 and CCSD(T) (2 atoms): 1,964 s on 32 vCPUs (AMD EPYC).", "a search of the pair's configurations, in all-electron Hartree–Fock in PySCF (2 atoms): 195 s on 16 vCPUs (AMD EPYC).", "all-electron r²SCAN single points without spin in PySCF, of the pair and its atoms (2 atoms): 82 s on 16 vCPUs (AMD EPYC)."]}